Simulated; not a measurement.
{"formula": "SrNiGe2", "space_group": "R-3m", "property": "orbital make-up of the electronic states", "method": {"name": "r²SCAN, with Löwdin's projections of the states", "program": "our DFT code", "known_error": "In our tests on 61 crystals, our DFT code and VASP agreed within 0.05 eV on a centre and 1 point on a share nine times in ten, but another choice of orbitals often changes a share by 10 to 60% of itself, and typically moves a centre by 0.1 eV, or by 0.3 for an early metal's d and 0.7 for a metal's p."}, "notes": ["Our DFT code projects the states on free atoms' orbitals, made orthogonal by Löwdin's method, and our own script averages over energy, so counts and shares are approximate.", "A shell's centre is the mean energy of the middle 80% of its filled states, over all its element's atoms, and its marks are the means around their 10% and 90% points. Its count includes its share of the bonds, so a formally empty shell has one too.", "Energies are from the Fermi level, and states are counted down to −12 eV, or −17 for Ge 4s and Ge 4p. A shell may have gaps between its marks, so its centre is a mean and needn't be a level. Weight in a distant band can pull a mark far out, and the centre too.", "Densities of states are of both spins, and are converged to about 5%, except beside narrow peaks and in dips. Those at the Fermi level are averaged over about 0.1 eV, so beside a steep edge they take in its tail.", "The rest of the states lies in shells that aren't named, such as most elements' outer s, or in no orbital, as between the atoms. Most metals' empty p shells aren't projected on, so their neighbours' counts and shares take in part of that weight.", "The empty d shell of Sr is projected on for the shares, and not for the counts.", "The d shell of Sr is wide enough to take in part of the neighbours' states, so its weight at the Fermi level can be too high."], "values": {"filled_shells": {"Ni 3d": {"electrons_per_atom": 8.9, "centre_eV": -1.96, "lower_mark_eV": -3.5, "upper_mark_eV": -0.9}, "Ge 4s": {"electrons_per_atom": 1.5, "centre_eV": -8.6, "lower_mark_eV": -11.3, "upper_mark_eV": -3.8}, "Ge 4p": {"electrons_per_atom": 3.1, "centre_eV": -3.07, "lower_mark_eV": -7.1, "upper_mark_eV": -0.7}}, "states_at_the_fermi_level_per_eV_per_atom": 0.3, "mean_states_per_eV_per_atom_in_ranges_from_the_fermi_level": {"−1.5 to 0 eV": 0.65, "−0.3 to 0 eV": 0.33, "0 to 0.3 eV": 0.29, "0 to 1.5 eV": 0.29}, "shares_at_the_fermi_level_percent": {"Ge 4p": 41, "Sr 4d": 27, "Ni 3d": 24, "Ge 4s": 3, "the rest": 6}, "states_at_the_fermi_level_per_eV_per_atom_of_its_element": {"Sr 4d": 0.33, "Ni 3d": 0.29, "Ge 4s": 0.015, "Ge 4p": 0.25}}, "structure": {"cell": {"a": 4.032, "c": 17.232}, "sites": [["Sr", "3a", 0, 0, 0], ["Ni", "3b", 0, 0, 0.5], ["Ge", "6c", 0, 0, 0.2097]], "relaxed_in": "r²SCAN", "starting_structure": "a calculated one from the Alexandria database"}, "ground_state": {"method": "r²SCAN", "program": "our DFT code", "energy_above_hull_meV_per_atom": 16, "magnetic_order": "none"}, "notes_on_the_results": {"notes": ["Within 1.5 eV of the Fermi level the density of states, per eV and atom and averaged over about 0.1 eV, is highest (1.14) at −0.75 eV. It stays above half of that from −1.08 to −0.53 eV. Within 1.5 eV of the Fermi level it is lowest (0.24) at +0.90 eV.", "The remaining notes are on the crystal's structure and ground state.", "The crystal lies 16 meV per atom above another structure of this formula, one from the Materials Project in space group Cmcm."]}, "run_times": {"this_property": ["Our DFT code, r²SCAN single point with density of states, 2 runs (4 atoms, 10×10×10 k-mesh, 19×19×19 k-mesh for the density of states): 12 to 15 s each on 16 vCPUs (AMD EPYC).", "Of these, the runs added for the analysis of the shells (methods run: r²SCAN) used 4.0 vCPU-minutes.", "Of these, the runs added for the analysis of the Fermi level (methods run: r²SCAN) used 3.2 vCPU-minutes.", "A calculation may also rest on runs that weren't added for it."]}}